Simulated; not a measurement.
{"formula": "La2Au5Sn3", "space_group": "C2/c", "property": "electric field gradients and quadrupole couplings", "method": {"name": "r²SCAN", "program": "dft", "known_error": "These runs use's own PAW data, which differ from the ground state's."}, "notes": ["The gradients are for atoms at rest. Vzz is the tensor's principal value of largest size. A coupling is the size of eQVzz/h, for the isotope's tabulated quadrupole moment Q (Stone, IAEA, INDC(NDS)-0833, 2021). A site's number counts its element's sites in the structure's order.", "Spin–orbit coupling is left out, which can move the gradients at and beside Au and Sn. In our tests it moved some heavy elements' by next to nothing, and Bi's in Bi₂Se₃ by over half."], "caution": "Some of these results are doubtful; see the notes after them.", "values": {"sites": {"La": {"Vzz_1e21_V_per_m2": 3.2, "asymmetry": 0.54, "isotope": "139La", "quadrupole_coupling_size_MHz": 15.9, "highest_NQR_line_MHz": 3.31}, "Au1": {"Vzz_1e21_V_per_m2": -9.59, "asymmetry": 0.5, "Vzz_axis": "at 61° to its shortest bond (to Sn)", "isotope": "197Au", "quadrupole_coupling_size_MHz": 127, "highest_NQR_line_MHz": 66.0}, "Au2": {"Vzz_1e21_V_per_m2": 3.53, "asymmetry": 0.31, "Vzz_axis": "at 59° to its shortest bond (to Sn)", "isotope": "197Au", "quadrupole_coupling_size_MHz": 46.7, "highest_NQR_line_MHz": 23.7}, "Au3": {"Vzz_1e21_V_per_m2": -1.99, "asymmetry": 0.29, "Vzz_axis": "at 64° to its shortest bond (to Sn)", "isotope": "197Au", "quadrupole_coupling_size_MHz": 26.3, "highest_NQR_line_MHz": 13.3}, "Au4": {"Vzz_1e21_V_per_m2": 4.93, "asymmetry": 0.92, "Vzz_axis": "at 87° to its shortest bond (to Sn)", "isotope": "197Au", "quadrupole_coupling_size_MHz": 65.2, "highest_NQR_line_MHz": 36.9}, "Sn1": {"Vzz_1e21_V_per_m2": 10.9, "asymmetry": 0.97}, "Sn2": {"Vzz_1e21_V_per_m2": 2.94, "asymmetry": 0.44}}}, "structure": {"cell": {"a": 12.912, "b": 12.943, "c": 6.612, "beta": 120.2}, "sites": [["La", "8f", 0.2368, 0.1286, 0.2458], ["Au", "4e", 0, 0.0133, 0.25], ["Au", "4e", 0, 0.2469, 0.25], ["Au", "4e", 0, 0.7267, 0.25], ["Au", "8f", 0.1441, 0.3832, 0.1732], ["Sn", "4e", 0, 0.5099, 0.25], ["Sn", "8f", 0.1231, 0.131, 0.649]], "relaxed_in": "r²SCAN", "starting_structure": "a calculated one from the Alexandria database"}, "ground_state": {"method": "r²SCAN", "program": "dft", "energy_above_hull_meV_per_atom": 20, "magnetic_order": "none"}, "notes_on_the_results": {"notes": ["At Au2, a coarser mesh of k-points changes the gradient by 5%.", "At Au3, a coarser mesh of k-points changes the gradient by 15%.", "By Löwdin's projections in the DFT code, Au1's d orbitals hold 9.64 electrons, and dxy + dx²−y² − (dxz + dyz)/2 − dz² is +0.01, with z along the axis of Vzz; Au2's d orbitals hold 9.68 electrons, and dxy + dx²−y² − (dxz + dyz)/2 − dz² is −0.02, with z along the axis of Vzz; Au4's d orbitals hold 9.63 electrons, and dxy + dx²−y² − (dxz + dyz)/2 − dz² is −0.01, with z along the axis of Vzz. These counts move charge from anions to cations, so they compare only between sites with like neighbours, and to about 0.03 electron. A positive imbalance makes Vzz more positive, but uneven p orbitals, which aren't counted, often outweigh it.", "The gradient at Au1, Au2, Au3 and Au4 is less sure than the known error says. Those of linear gold(I) were 11 to 38% too small, and those of square-planar gold(III) up to 1.9 mm/s off, most of all where the measured one is near zero.", "At La, Sn1 and Sn2, a coarser mesh of k-points may change the gradient by up to a quarter, or by 0.04 × 10²¹ V/m² where it is small.", "Where the asymmetry is near 1, Vzz's sign and axis say little."]}, "run_times": {"this_property": ["r²SCAN single point with electric field gradients (20 atoms, 486 k-points): 3.2 min on 16 vCPUs (Intel Xeon).", "r²SCAN single point with electric field gradients on a coarser k-mesh as a check (20 atoms, 245 k-points): 50 s on 16 vCPUs (Intel Xeon).", "r²SCAN single point (20 atoms, 245 k-points): 31 s on 16 vCPUs (AMD EPYC).", "Together these used 73 vCPU-minutes."]}}